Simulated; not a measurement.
{"material": "amorphous SiO₂/largely crystalline HfO₂ with an oxide layer of 50% Mo and 50% Y", "family": "dipole layers between amorphous silica and largely crystalline hafnia", "design": {"dopant": "Y", "codopant": "Mo", "share": 50}, "added_cations_1e14_per_cm2": {"Mo": 3.63, "Y": 3.63}, "method": "Learned potentials made this structure. NEP89 quenched the two films, and PET-MAD relaxed them, and then, with every mass set to 25 u, melted the middle of the stack at 5000 K, held it at 3200 K for 4.5 ps, cooled it to 1400 K in 9 ps and then to 100 K, and relaxed it. r²SCAN at 500 eV (PAW, Γ point, dipole correction) then relaxed it for up to 12 steps, towards 0.12 eV/Å. Atoms tagged 0 stayed where the potentials put them, and those tagged 2 moved as one body. The undoped stacks' and crystalline oxides' values were calculated beforehand in the DFT code, with the same PAW files. A threshold shift is the vacuum step of a blank, which is the same stack with a layer of HfO₂, less this stack's.", "check_against_measurements": "This method missed its check: for six elements, differences between mean shifts were 0.32 V off, where 0.25 was allowed and predicting no change gives 0.44. That supports a large change's direction, and not its size. The other quantities are unchecked. No measured shift was compared for Mo. Measured with Y alone, in other stacks: −0.14 V for 0.1 nm of its oxide, and −0.22 V for 0.7 nm (Zheng et al., IEEE Transactions on Electron Devices, 2022).", "limits": "There is no silicon channel, gate metal or fixed charge, and the layer was put at the interface by hand. The potentials have no explicit long-range electrostatics. PET-MAD's energies favour large dipoles more than r²SCAN's do, so it probably exaggerates differences between layers. The slab's free faces can set its gap. The melt's height is fixed by an assumed volume for each oxide, which the added thickness mostly repeats.", "note": "This is one small glass. Its step scatters from glass to glass by 0.6 to 1.2 V, depending on the layer, so only the mean of many is a prediction. A state's shares are as the DFT code divides it among the atoms, and another division would give other shares.", "zero_of_the_shifts": "The blank only adds HfO₂ to HfO₂, which should shift nothing, yet its vacuum step lies 0.26 ± 0.05 V from that of the stack with no layer, for an unknown cause. So the zero of these shifts is unsure by about that much, and those from the blank were mostly more negative than the measured ones. This layer's mean shift is negative from the blank and positive from the stack with no layer, so the calculation doesn't show which way it moves a threshold.", "threshold_shift_of_all_cells_V": {"mean": -0.226, "standard_error": 0.074, "cells": 128, "mean_from_the_stack_with_no_layer": 0.039}, "r2SCAN": {"vacuum_step_hafnia_less_silica_eV": -1.465, "slab_gap_eV": 2.575, "highest_filled_state_shares": {"O": 0.93, "Si": 0.0, "Hf": 0.07, "Mo": 0.0, "Y": 0.0}, "lowest_empty_state_shares": {"O": 0.38, "Si": 0.0, "Hf": 0.03, "Mo": 0.59, "Y": 0.01}, "threshold_shift_V": -0.21, "largest_force_left_eV_per_angstrom": 0.117, "dopants": {"Mo": {"effective_coordination_number": 3.99, "oxygen_bond_angstrom": 1.784, "share_of_its_oxygens_on_Si": 0.0, "share_of_its_oxygens_on_Hf": 0.5}, "Y": {"effective_coordination_number": 4.92, "oxygen_bond_angstrom": 2.245, "share_of_its_oxygens_on_Si": 0.28, "share_of_its_oxygens_on_Hf": 0.39}}, "Si_O_Si_bridges": 46, "oxygens_on_one_Si": 4, "O_O_bonds": 0}, "structure_from_the_learned_potentials": {"cell_angstrom": [10.5, 10.5, 30.0], "elements": "O O O Si O O O Si Si Si O O O O Si O O O O O O O O O O Si Si O O O Si Si O Si O O Si O O O Si Si Si O Si O O Si O O O O O O O O Si O Si O O Si Si O Si O Si Si O Si O O O Hf O O Hf O O Hf O O O Hf O O Hf Hf Hf O O Hf Hf O O O Hf Hf O O O O O O O Hf O Hf Hf Hf O O O O O O O Hf O O Hf O O Hf O Hf O O O Hf Hf O Hf O O O O O O O O Hf Hf O O Mo O O Y Mo Y Y O O O O O O O O O O O O O Mo Mo O Y O", "tags": "10011101101011011000001010011010111000100000101001110010001011000011011122122111111212222111221121222212211112121222111122112111111121211222212111111111111111111111111111", "positions_angstrom": [[8.075, 9.839, 12.27], [8.244, 7.063, 5.141], [1.873, 1.411, 6.961], [3.083, 3.446, 12.169], [3.069, 5.063, 12.469], [2.562, 6.326, 10.138], [1.326, 9.439, 7.23], [6.752, 5.943, 10.781], [9.67, 2.831, 9.487], [7.905, 9.722, 8.437], [7.06, 1.924, 12.186], [9.821, 8.393, 6.42], [7.394, 7.391, 11.379], [1.69, 2.673, 12.658], [4.308, 3.884, 6.35], [0.907, 0.544, 11.143], [5.755, 3.098, 10.026], [9.495, 9.501, 8.766], [7.973, 9.884, 5.226], [5.726, 4.216, 5.626], [7.394, 2.097, 5.494], [3.8, 10.243, 7.455], [9.663, 1.357, 12.821], [7.485, 3.846, 7.543], [7.287, 5.843, 9.253], [7.238, 3.66, 5.93], [0.405, 1.994, 6.71], [0.119, 2.843, 10.752], [7.296, 4.548, 11.485], [1.698, 5.361, 7.697], [4.176, 9.039, 12.65], [2.68, 9.256, 8.077], [3.257, 3.591, 10.525], [1.709, 9.66, 11.153], [8.203, 2.336, 9.977], [7.784, 0.582, 7.556], [1.443, 4.853, 6.166], [3.001, 4.612, 5.655], [4.268, 2.681, 12.917], [8.394, 4.509, 5.152], [8.338, 4.94, 8.401], [3.43, 1.327, 7.35], [1.965, 6.646, 8.636], [0.536, 7.417, 8.693], [6.993, 9.004, 11.291], [4.382, 4.26, 7.954], [9.524, 4.418, 9.303], [0.031, 8.687, 7.822], [7.431, 8.528, 7.398], [2.315, 9.493, 9.648], [2.981, 9.982, 12.112], [5.484, 9.254, 11.69], [0.649, 3.451, 6.073], [0.347, 5.81, 5.363], [7.109, 9.638, 9.811], [4.195, 2.248, 6.263], [9.213, 5.822, 5.678], [9.158, 5.789, 7.305], [7.064, 2.996, 10.946], [9.852, 1.128, 5.83], [5.13, 5.994, 10.87], [0.483, 1.85, 11.948], [8.248, 0.815, 6.002], [3.086, 7.684, 8.017], [8.273, 8.459, 5.983], [10.147, 2.132, 8.105], [3.577, 6.212, 11.427], [4.313, 3.314, 9.333], [3.798, 1.894, 8.822], [8.097, 0.921, 12.976], [0.714, 8.549, 11.775], [3.669, 7.519, 12.388], [9.262, 1.076, 22.583], [5.339, 9.913, 23.284], [0.628, 10.083, 20.703], [4.065, 2.77, 24.481], [5.538, 6.233, 22.971], [4.91, 7.872, 18.884], [9.035, 7.819, 19.492], [2.263, 4.272, 20.743], [0.968, 4.349, 19.168], [6.975, 6.337, 18.98], [0.042, 9.049, 17.715], [2.958, 7.796, 24.227], [8.803, 5.302, 16.388], [1.17, 4.446, 22.788], [5.432, 2.7, 22.941], [7.892, 1.033, 24.119], [0.5, 6.442, 22.771], [9.468, 3.396, 14.439], [3.791, 4.337, 17.228], [6.989, 0.754, 20.428], [2.718, 4.449, 24.09], [3.519, 9.75, 24.676], [9.038, 3.947, 22.298], [7.372, 6.838, 21.852], [0.1, 2.644, 23.048], [2.116, 0.929, 20.025], [6.137, 8.181, 23.773], [6.987, 6.021, 24.468], [3.924, 4.353, 22.445], [6.452, 4.419, 22.564], [3.085, 9.517, 19.936], [8.852, 9.554, 24.081], [1.264, 8.391, 23.318], [8.954, 6.25, 18.259], [3.402, 2.8, 19.954], [9.572, 9.91, 19.338], [7.006, 4.594, 20.484], [8.113, 7.655, 23.642], [8.348, 9.665, 21.039], [9.261, 2.703, 24.6], [1.108, 2.494, 21.054], [1.587, 2.779, 24.653], [1.688, 6.204, 24.532], [1.242, 0.787, 23.112], [0.6, 0.995, 18.63], [3.555, 7.535, 20.532], [8.77, 4.537, 19.44], [2.379, 9.596, 16.759], [10.349, 9.883, 22.519], [3.992, 7.823, 22.569], [9.683, 7.862, 22.233], [4.598, 2.632, 18.178], [6.276, 0.09, 24.859], [4.974, 5.902, 18.172], [2.777, 1.457, 15.376], [5.208, 6.251, 20.87], [5.567, 0.985, 18.957], [1.884, 5.065, 17.458], [9.911, 2.795, 18.853], [8.771, 2.475, 17.37], [8.024, 4.347, 23.966], [3.19, 5.8, 19.226], [6.555, 0.972, 22.554], [1.964, 6.395, 21.277], [5.826, 9.453, 21.118], [6.786, 2.786, 24.449], [9.417, 6.079, 23.978], [3.942, 0.974, 22.605], [4.143, 6.061, 24.49], [7.077, 8.069, 20.266], [2.817, 1.169, 24.252], [8.856, 1.467, 19.911], [4.585, 9.595, 14.088], [1.554, 1.285, 16.613], [3.04, 1.166, 18.103], [7.658, 10.054, 18.615], [7.446, 0.976, 16.725], [9.863, 4.947, 14.964], [4.334, 9.8, 18.034], [4.858, 1.252, 14.359], [6.428, 2.717, 20.857], [5.795, 4.163, 18.857], [7.462, 7.999, 14.281], [5.638, 6.594, 16.287], [1.109, 2.993, 17.072], [9.588, 6.079, 13.601], [5.456, 1.889, 16.449], [7.444, 0.809, 14.448], [0.4, 6.564, 17.689], [2.669, 6.992, 16.879], [0.163, 0.625, 15.878], [0.493, 8.12, 15.098], [8.132, 7.76, 16.907], [1.228, 8.168, 16.7], [6.746, 7.952, 15.87], [6.029, 9.506, 16.421], [9.707, 8.176, 13.187], [1.07, 5.044, 15.522]]}, "structure_after_r2SCAN": {"cell_angstrom": [10.5, 10.5, 30.0], "elements": "O O O Si O O O Si Si Si O O O O Si O O O O O O O O O O Si Si O O O Si Si O Si O O Si O O O Si Si Si O Si O O Si O O O O O O O O Si O Si O O Si Si O Si O Si Si O Si O O O Hf O O Hf O O Hf O O O Hf O O Hf Hf Hf O O Hf Hf O O O Hf Hf O O O O O O O Hf O Hf Hf Hf O O O O O O O Hf O O Hf O O Hf O Hf O O O Hf Hf O Hf O O O O O O O O Hf Hf O O Mo O O Y Mo Y Y O O O O O O O O O O O O O Mo Mo O Y O", "tags": "10011101101011011000001010011010111000100000101001110010001011000011011122122111111212222111221121222212211112121222111122112111111121211222212111111111111111111111111111", "positions_angstrom": [[8.143, 9.83, 12.149], [8.244, 7.063, 5.141], [1.873, 1.411, 6.961], [3.152, 3.484, 12.127], [3.086, 5.088, 12.459], [2.559, 6.343, 10.14], [1.326, 9.439, 7.23], [6.745, 5.935, 10.762], [9.698, 2.846, 9.488], [7.905, 9.722, 8.437], [7.077, 1.89, 12.182], [9.821, 8.393, 6.42], [7.403, 7.385, 11.32], [1.783, 2.688, 12.622], [4.308, 3.884, 6.35], [1.057, 0.627, 11.034], [5.784, 3.067, 9.993], [9.495, 9.501, 8.766], [7.973, 9.884, 5.226], [5.726, 4.216, 5.626], [7.394, 2.097, 5.494], [3.8, 10.243, 7.455], [9.75, 1.321, 12.674], [7.485, 3.846, 7.543], [7.275, 5.834, 9.237], [7.238, 3.66, 5.93], [0.405, 1.994, 6.71], [0.191, 2.903, 10.718], [7.283, 4.539, 11.477], [1.698, 5.361, 7.697], [4.22, 9.05, 12.674], [2.68, 9.256, 8.077], [3.285, 3.648, 10.485], [1.812, 9.724, 11.118], [8.251, 2.329, 10.017], [7.784, 0.582, 7.556], [1.443, 4.853, 6.166], [3.001, 4.612, 5.655], [4.408, 2.754, 12.774], [8.394, 4.509, 5.152], [8.338, 4.94, 8.401], [3.43, 1.327, 7.35], [1.965, 6.646, 8.636], [0.536, 7.417, 8.693], [7.005, 8.992, 11.254], [4.382, 4.26, 7.954], [9.513, 4.429, 9.316], [0.031, 8.687, 7.822], [7.431, 8.528, 7.398], [2.427, 9.518, 9.642], [3.042, 10.012, 12.133], [5.521, 9.269, 11.703], [0.649, 3.451, 6.073], [0.347, 5.81, 5.363], [7.072, 9.64, 9.781], [4.195, 2.248, 6.263], [9.213, 5.822, 5.678], [9.158, 5.789, 7.305], [7.072, 2.985, 10.94], [9.852, 1.128, 5.83], [5.131, 6.004, 10.859], [0.585, 1.886, 11.88], [8.248, 0.815, 6.002], [3.086, 7.684, 8.017], [8.273, 8.459, 5.983], [10.147, 2.132, 8.105], [3.584, 6.239, 11.42], [4.335, 3.31, 9.317], [3.798, 1.894, 8.822], [8.211, 0.881, 12.866], [0.795, 8.605, 11.645], [3.697, 7.541, 12.385], [9.5, 1.173, 22.245], [5.577, 10.01, 22.946], [0.934, 10.156, 20.382], [4.303, 2.867, 24.143], [5.776, 6.33, 22.633], [5.228, 7.968, 18.595], [9.431, 7.858, 19.224], [2.527, 4.366, 20.413], [1.282, 4.454, 18.797], [7.348, 6.39, 18.764], [0.225, 9.137, 17.319], [3.196, 7.893, 23.889], [9.182, 5.28, 16.16], [1.408, 4.543, 22.45], [5.67, 2.797, 22.603], [8.13, 1.13, 23.781], [0.738, 6.539, 22.433], [9.795, 3.358, 14.19], [4.138, 4.433, 16.994], [7.336, 0.818, 20.152], [2.956, 4.546, 23.752], [3.757, 9.848, 24.338], [9.227, 4.057, 21.913], [7.607, 6.93, 21.527], [0.338, 2.741, 22.71], [2.438, 1.015, 19.727], [6.375, 8.278, 23.434], [7.225, 6.118, 24.13], [4.162, 4.45, 22.107], [6.69, 4.516, 22.226], [3.408, 9.636, 19.638], [9.09, 9.651, 23.743], [1.502, 8.488, 22.98], [9.319, 6.3, 17.995], [3.711, 2.889, 19.686], [9.92, 9.955, 19.021], [7.45, 4.635, 20.23], [8.351, 7.752, 23.304], [8.729, 9.765, 20.779], [9.499, 2.8, 24.262], [1.354, 2.596, 20.701], [1.825, 2.876, 24.315], [1.926, 6.302, 24.194], [1.48, 0.884, 22.774], [0.951, 1.016, 18.286], [3.818, 7.62, 20.209], [9.142, 4.536, 19.089], [2.606, 9.723, 16.531], [10.587, 9.98, 22.181], [4.23, 7.92, 22.231], [9.927, 7.948, 21.918], [4.918, 2.73, 17.897], [6.514, 0.187, 24.52], [5.325, 5.95, 18.035], [3.133, 1.535, 15.126], [5.397, 6.312, 20.52], [6.03, 1.093, 18.559], [2.236, 5.173, 17.114], [10.271, 2.841, 18.41], [9.112, 2.496, 16.961], [8.262, 4.444, 23.628], [3.434, 5.937, 18.88], [6.793, 1.069, 22.216], [2.218, 6.484, 20.956], [6.167, 9.552, 20.818], [7.024, 2.883, 24.111], [9.655, 6.176, 23.64], [4.18, 1.071, 22.267], [4.381, 6.158, 24.152], [7.429, 8.207, 19.891], [3.055, 1.266, 23.914], [9.158, 1.455, 19.42], [4.683, 9.619, 14.086], [1.875, 1.306, 16.3], [3.401, 1.261, 17.849], [7.891, 9.895, 18.45], [7.64, 1.021, 16.618], [10.179, 4.913, 14.703], [4.613, 9.87, 17.718], [5.175, 1.307, 14.116], [6.82, 2.776, 20.56], [6.162, 4.206, 18.622], [7.627, 7.961, 14.052], [5.932, 6.591, 16.12], [1.416, 3.027, 16.782], [9.802, 6.023, 13.346], [5.736, 2.001, 16.154], [7.635, 0.744, 14.355], [0.736, 6.688, 17.373], [2.916, 7.115, 16.44], [0.526, 0.713, 15.457], [0.714, 8.194, 14.756], [8.44, 7.739, 16.64], [1.47, 8.257, 16.345], [7.004, 7.952, 15.677], [6.335, 9.524, 16.225], [9.803, 8.119, 12.99], [1.398, 5.076, 15.2]]}, "run_times": ["melt and quench of 2 cells with the learned potential PET-MAD, 64 runs (170 atoms): 2,051 to 5,493 s each on 4 vCPUs (AMD EPYC, Intel Xeon).", "r²SCAN relaxation, 128 runs (170 atoms): 131 to 1,350 s each on 16 vCPUs (AMD EPYC, Intel Xeon).", "HSE06 single point, 4 runs (170 atoms): 487 to 845 s each on 16 vCPUs (AMD EPYC, Intel Xeon)."]}